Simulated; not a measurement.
{"material": "amorphous SiO₂/largely crystalline HfO₂ with an oxide layer of 75% Gd and 25% Ge", "family": "dipole layers between amorphous silica and largely crystalline hafnia", "design": {"dopant": "Ge", "codopant": "Gd", "share": 75}, "added_cations_1e14_per_cm2": {"Gd": 5.44, "Ge": 1.81}, "method": "Learned potentials made this structure. NEP89 quenched the two films, and PET-MAD relaxed them, and then, with every mass set to 25 u, melted the middle of the stack at 5000 K, held it at 3200 K for 4.5 ps, cooled it to 1400 K in 9 ps and then to 100 K, and relaxed it. r²SCAN in VASP at 420 eV (PAW, Γ point, dipole correction) then relaxed it for up to 12 steps, towards 0.12 eV/Å. Atoms tagged 0 stayed where the potentials put them, and those tagged 2 moved as one body. A threshold shift is the vacuum step of a blank, which is the same stack with a layer of HfO₂, less this stack's. The learned potential is poor for open 4f shells, so it melted Y in place of Gd, and only the DFT relaxation tells the two apart. There Gd is trivalent, with its 4f electrons held in the core, so their levels are left out of the gap. Our DFT code has no PAW file of Eu, Gd or Yb with 4f in the core, so VASP calculated these cells. The undoped ones are our DFT code's.", "check_against_measurements": "This method missed its check: for six elements, differences between mean shifts were 0.32 V off, where 0.25 was allowed and predicting no change gives 0.44. That supports a large change's direction, and not its size. The other quantities are unchecked. Measured with Gd alone, in other stacks: about −0.35 V from a cap of unknown dose, though +0.11 V without the gate's silicon overlayer (Caraveo-Frescas et al., Applied Physics Letters, 2012). No measured shift was compared for Ge.", "limits": "There is no silicon channel, gate metal or fixed charge, and the layer was put at the interface by hand. The potentials have no explicit long-range electrostatics. PET-MAD's energies favour large dipoles more than r²SCAN's do, so it probably exaggerates differences between layers. The slab's free faces can set its gap. The melt's height is fixed by an assumed volume for each oxide, which the added thickness mostly repeats.", "note": "This is one small glass. Its step scatters from glass to glass by 0.6 to 1.2 V, depending on the layer, so only the mean of many is a prediction. A state's shares are of its weight inside VASP's PAW spheres, and another division would give other shares.", "zero_of_the_shifts": "The blank only adds HfO₂ to HfO₂, which should shift nothing, yet its vacuum step lies 0.26 ± 0.05 V from that of the stack with no layer, for an unknown cause. So the zero of these shifts is unsure by about that much, and those from the blank were mostly more negative than the measured ones.", "threshold_shift_of_all_cells_V": {"mean": -0.382, "standard_error": 0.074, "cells": 127, "mean_from_the_stack_with_no_layer": -0.122}, "r2SCAN": {"vacuum_step_hafnia_less_silica_eV": -0.477, "slab_gap_eV": 3.844, "highest_filled_state_shares": {"Si": 0.0, "O": 0.92, "Hf": 0.08, "Ge": 0.0, "Gd": 0.0}, "lowest_empty_state_shares": {"Si": 0.0, "O": 0.31, "Hf": 0.43, "Ge": 0.21, "Gd": 0.05}, "threshold_shift_V": -0.79, "largest_force_left_eV_per_angstrom": 0.054, "dopants": {"Gd": {"effective_coordination_number": 4.62, "oxygen_bond_angstrom": 2.254, "share_of_its_oxygens_on_Si": 0.58, "share_of_its_oxygens_on_Hf": 0.54}, "Ge": {"effective_coordination_number": 4.09, "oxygen_bond_angstrom": 1.789, "share_of_its_oxygens_on_Si": 0.0, "share_of_its_oxygens_on_Hf": 0.88}}, "Si_O_Si_bridges": 41, "oxygens_on_one_Si": 14, "O_O_bonds": 0}, "structure_from_the_learned_potentials": {"cell_angstrom": [10.5, 10.5, 29.0], "elements": "Si O Si O O O O O O Si O O Si O O O Si O O O Si O O O Si O O O O O Si O Si Si Si Si Si Si O O O O O Si Si O O O Si O O Si O Si Si O O Si O Si O O O O Si O O O O O Si O O O O Hf O O O O Hf O O Hf O Hf Hf O O O O O Hf O Hf O Hf O Hf Hf Hf O Hf O Hf O Hf O Hf O O Hf O O Hf O Hf O O O O O O Hf Hf Hf Hf O O O O Hf O O O O O O O O O Hf O O Ge O O Gd O Gd O O O O O Ge O Gd Gd O Gd O O Gd O", "tags": "110101100111101110000000111110101111000111001001001010011001101110010001122221121222121211112112111212122211222112112211121112211222222211112212111111111111111111111", "positions_angstrom": [[6.961, 6.066, 13.264], [0.859, 3.459, 16.337], [9.562, 9.841, 6.452], [10.278, 7.547, 11.384], [8.583, 8.67, 5.844], [9.534, 4.802, 10.817], [10.235, 2.45, 11.788], [3.155, 3.699, 8.008], [9.185, 4.072, 5.748], [2.715, 5.692, 11.408], [6.197, 3.184, 10.129], [3.082, 0.43, 10.044], [8.067, 8.192, 9.502], [2.905, 9.26, 7.74], [4.332, 8.662, 9.992], [4.369, 3.05, 14.019], [3.041, 9.385, 9.381], [1.441, 1.63, 7.443], [7.373, 2.01, 5.927], [2.531, 6.176, 7.458], [7.741, 3.559, 6.379], [5.068, 5.57, 7.737], [2.299, 7.861, 5.517], [6.284, 1.317, 8.199], [3.314, 0.631, 11.667], [1.067, 3.038, 9.684], [9.615, 8.514, 9.148], [3.728, 4.613, 12.149], [8.508, 0.581, 12.466], [8.574, 0.166, 7.469], [9.337, 1.1, 11.195], [7.752, 3.458, 8.034], [2.91, 8.426, 13.144], [7.155, 2.385, 9.145], [3.083, 3.356, 13.094], [8.466, 10.404, 13.985], [7.122, 0.737, 6.942], [2.515, 6.272, 5.84], [0.587, 4.054, 7.463], [4.857, 0.627, 12.196], [2.696, 2.088, 12.144], [3.535, 5.635, 9.918], [2.121, 0.061, 5.539], [1.067, 1.28, 5.874], [9.183, 6.33, 11.347], [4.037, 5.784, 5.363], [10.129, 0.573, 5.54], [1.652, 8.674, 9.896], [3.575, 5.255, 8.292], [0.416, 9.106, 6.964], [6.17, 6.876, 12.102], [7.108, 8.424, 6.543], [6.496, 6.346, 14.797], [5.492, 5.781, 6.177], [1.964, 9.177, 6.414], [7.462, 9.265, 10.487], [2.584, 9.807, 12.305], [1.657, 3.068, 8.18], [7.347, 8.009, 8.103], [0.276, 3.756, 10.898], [8.035, 6.689, 10.229], [6.373, 9.893, 6.384], [2.638, 7.098, 12.137], [1.357, 4.862, 11.417], [0.136, 8.827, 10.358], [0.985, 2.749, 5.165], [1.237, 5.369, 5.292], [8.404, 1.703, 10.004], [6.233, 7.219, 5.911], [6.572, 4.59, 5.851], [0.334, 4.105, 5.862], [10.354, 10.382, 10.822], [9.366, 6.895, 17.994], [2.359, 8.106, 22.014], [0.596, 3.173, 23.829], [4.108, 6.992, 22.301], [5.853, 5.586, 21.815], [0.086, 4.184, 19.029], [4.179, 0.856, 20.193], [7.612, 0.366, 23.766], [0.454, 8.241, 18.742], [4.104, 3.177, 23.828], [0.602, 0.364, 23.772], [4.102, 1.741, 22.303], [0.641, 1.624, 20.108], [0.608, 6.99, 22.308], [9.406, 5.572, 19.62], [7.6, 3.175, 23.825], [7.454, 1.337, 20.027], [8.8, 1.188, 14.906], [2.529, 8.773, 19.017], [4.32, 0.103, 15.388], [9.35, 4.325, 23.402], [7.72, 8.272, 16.372], [5.942, 5.579, 19.724], [2.346, 0.329, 21.818], [3.665, 7.304, 18.268], [4.001, 3.828, 16.71], [9.429, 0.482, 19.709], [2.35, 4.324, 23.403], [7.474, 8.048, 18.335], [5.852, 2.857, 22.008], [1.871, 5.236, 15.817], [4.1, 5.616, 23.769], [0.598, 1.739, 22.3], [4.114, 8.424, 23.829], [9.708, 7.83, 15.723], [2.716, 2.516, 18.872], [5.853, 4.326, 23.397], [7.607, 8.425, 23.827], [5.858, 8.109, 22.006], [5.256, 4.549, 15.133], [2.19, 6.21, 17.57], [9.351, 5.585, 21.822], [2.272, 0.267, 19.618], [0.416, 6.864, 20.164], [9.361, 9.577, 23.398], [9.361, 8.107, 22.014], [5.102, 3.892, 19.27], [9.023, 9.315, 18.744], [7.61, 6.878, 20.126], [0.612, 8.422, 23.835], [6.513, 3.121, 15.869], [2.41, 9.936, 15.937], [0.796, 2.621, 18.142], [7.603, 1.741, 22.296], [5.861, 9.574, 23.398], [5.534, 1.566, 18.132], [0.606, 8.746, 16.739], [5.855, 0.332, 21.815], [7.599, 5.618, 23.775], [7.608, 6.992, 22.302], [4.104, 0.366, 23.771], [2.349, 2.853, 22.017], [9.356, 0.332, 21.811], [2.344, 5.581, 21.819], [8.55, 6.196, 12.861], [1.745, 0.531, 17.678], [4.29, 6.729, 20.138], [1.528, 0.777, 14.842], [0.602, 5.614, 23.78], [2.359, 9.575, 23.403], [0.53, 9.72, 20.062], [9.35, 2.859, 22.009], [5.838, 0.505, 19.732], [0.235, 6.209, 15.274], [1.812, 3.849, 13.932], [5.659, 1.307, 14.386], [4.502, 8.408, 13.436], [0.237, 2.265, 14.52], [6.2, 9.468, 19.024], [3.645, 5.716, 15.019], [9.412, 1.723, 18.076], [3.93, 8.49, 16.721], [9.397, 9.104, 14.224], [4.245, 2.885, 18.154], [7.71, 4.517, 19.023], [5.686, 9.086, 11.611], [7.456, 2.746, 17.829], [5.787, 6.744, 18.008], [5.579, 8.47, 15.344], [2.086, 8.466, 14.505], [6.398, 4.537, 13.079], [5.713, 4.99, 10.98], [6.875, 9.951, 14.078]]}, "structure_after_r2SCAN": {"cell_angstrom": [10.5, 10.5, 29.0], "elements": "Si O Si O O O O O O Si O O Si O O O Si O O O Si O O O Si O O O O O Si O Si Si Si Si Si Si O O O O O Si Si O O O Si O O Si O Si Si O O Si O Si O O O O Si O O O O O Si O O O O Hf O O O O Hf O O Hf O Hf Hf O O O O O Hf O Hf O Hf O Hf Hf Hf O Hf O Hf O Hf O Hf O O Hf O O Hf O Hf O O O O O O Hf Hf Hf Hf O O O O Hf O O O O O O O O O Hf O O Ge O O Gd O Gd O O O O O Ge O Gd Gd O Gd O O Gd O", "tags": "110101100111101110000000111110101111000111001001001010011001101110010001122221121222121211112112111212122211222112112211121112211222222211112212111111111111111111111", "positions_angstrom": [[7.046, 5.931, 13.231], [0.886, 3.33, 16.257], [9.562, 9.841, 6.452], [10.299, 7.459, 11.321], [8.583, 8.67, 5.844], [9.539, 4.716, 10.73], [10.249, 2.366, 11.743], [3.155, 3.699, 8.008], [9.185, 4.072, 5.748], [2.698, 5.606, 11.399], [6.251, 3.139, 10.162], [3.114, 0.348, 10.008], [8.117, 8.134, 9.48], [2.905, 9.26, 7.74], [4.385, 8.568, 9.949], [4.432, 2.93, 13.912], [3.085, 9.305, 9.371], [1.441, 1.63, 7.443], [7.373, 2.01, 5.927], [2.531, 6.176, 7.458], [7.741, 3.559, 6.379], [5.068, 5.57, 7.737], [2.299, 7.861, 5.517], [6.284, 1.317, 8.199], [3.344, 0.552, 11.627], [1.089, 2.994, 9.675], [9.664, 8.41, 9.087], [3.731, 4.518, 12.086], [8.593, 0.498, 12.429], [8.574, 0.166, 7.469], [9.375, 1.011, 11.132], [7.752, 3.458, 8.034], [2.915, 8.333, 13.091], [7.184, 2.362, 9.145], [3.124, 3.244, 13.031], [8.474, 10.23, 13.898], [7.122, 0.737, 6.942], [2.515, 6.272, 5.84], [0.587, 4.054, 7.463], [4.885, 0.569, 12.149], [2.703, 1.999, 12.072], [3.501, 5.602, 9.903], [2.121, 0.061, 5.539], [1.067, 1.28, 5.874], [9.211, 6.237, 11.288], [4.037, 5.784, 5.363], [10.129, 0.573, 5.54], [1.699, 8.574, 9.872], [3.575, 5.255, 8.292], [0.416, 9.106, 6.964], [6.279, 6.826, 12.123], [7.108, 8.424, 6.543], [6.586, 6.164, 14.766], [5.492, 5.781, 6.177], [1.964, 9.177, 6.414], [7.576, 9.219, 10.485], [2.627, 9.721, 12.254], [1.657, 3.068, 8.18], [7.347, 8.009, 8.103], [0.278, 3.681, 10.884], [8.052, 6.62, 10.183], [6.373, 9.893, 6.384], [2.622, 7.014, 12.103], [1.332, 4.79, 11.434], [0.178, 8.74, 10.303], [0.985, 2.749, 5.165], [1.237, 5.369, 5.292], [8.443, 1.647, 9.955], [6.233, 7.219, 5.911], [6.572, 4.59, 5.851], [0.334, 4.105, 5.862], [10.397, 10.306, 10.732], [9.5, 6.736, 17.819], [2.487, 7.91, 21.824], [0.724, 2.976, 23.639], [4.236, 6.796, 22.111], [5.981, 5.39, 21.625], [0.188, 4.003, 18.936], [4.304, 0.684, 20.021], [7.74, 0.169, 23.576], [0.579, 8.064, 18.595], [4.232, 2.98, 23.638], [0.73, 0.167, 23.582], [4.23, 1.545, 22.113], [0.766, 1.44, 19.952], [0.736, 6.793, 22.118], [9.528, 5.414, 19.458], [7.728, 2.979, 23.635], [7.581, 1.153, 19.838], [8.657, 0.998, 14.895], [2.644, 8.608, 18.892], [4.36, -0.0, 15.299], [9.478, 4.129, 23.212], [7.854, 8.134, 16.227], [6.069, 5.425, 19.538], [2.474, 0.133, 21.628], [3.755, 7.145, 18.13], [4.018, 3.669, 16.549], [9.56, 0.297, 19.538], [2.478, 4.128, 23.213], [7.609, 7.877, 18.172], [5.98, 2.661, 21.818], [1.939, 5.074, 15.726], [4.228, 5.42, 23.579], [0.726, 1.543, 22.11], [4.242, 8.228, 23.639], [9.832, 7.692, 15.599], [2.842, 2.37, 18.743], [5.981, 4.13, 23.207], [7.735, 8.229, 23.637], [5.986, 7.913, 21.816], [5.3, 4.426, 15.026], [2.246, 6.088, 17.458], [9.479, 5.389, 21.632], [2.398, 0.082, 19.479], [0.53, 6.689, 20.003], [9.489, 9.381, 23.208], [9.489, 7.911, 21.824], [5.298, 3.729, 19.009], [9.122, 9.118, 18.64], [7.725, 6.713, 19.947], [0.74, 8.226, 23.645], [6.554, 3.028, 15.757], [2.466, 9.839, 15.838], [0.919, 2.46, 18.045], [7.731, 1.545, 22.106], [5.989, 9.378, 23.208], [5.639, 1.37, 17.945], [0.674, 8.649, 16.63], [5.983, 0.136, 21.625], [7.727, 5.421, 23.584], [7.736, 6.796, 22.112], [4.232, 0.169, 23.581], [2.477, 2.657, 21.827], [9.484, 0.136, 21.621], [2.472, 5.385, 21.629], [8.633, 6.049, 12.817], [1.877, 0.394, 17.552], [4.414, 6.55, 19.966], [1.517, 0.662, 14.754], [0.73, 5.418, 23.589], [2.487, 9.378, 23.213], [0.652, 9.554, 19.885], [9.478, 2.663, 21.819], [5.96, 0.316, 19.553], [0.328, 6.054, 15.168], [1.859, 3.719, 13.888], [5.778, 1.201, 14.33], [4.499, 8.272, 13.386], [0.186, 2.145, 14.462], [6.304, 9.278, 18.827], [3.703, 5.6, 14.924], [9.57, 1.536, 17.92], [3.928, 8.348, 16.591], [9.458, 8.972, 14.11], [4.355, 2.705, 17.972], [7.84, 4.394, 18.854], [5.762, 9.034, 11.624], [7.581, 2.585, 17.687], [5.881, 6.604, 17.829], [5.633, 8.292, 15.281], [2.055, 8.381, 14.424], [6.43, 4.436, 12.974], [5.722, 5.009, 10.894], [6.894, 9.733, 13.87]]}, "run_times": ["melt and quench of 2 cells with the learned potential PET-MAD, 64 runs (165 atoms): 3,140 to 6,475 s each on 4 vCPUs (AMD EPYC, Intel Xeon).", "r²SCAN relaxation in VASP, 128 runs (165 atoms): 1,196 to 7,557 s each on 16 vCPUs (AMD EPYC, Intel Xeon).", "HSE06 single point in VASP, 4 runs (165 atoms): 1,632 to 2,377 s each on 16 vCPUs (AMD EPYC)."]}